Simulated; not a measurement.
{"formula": "MgVZn6", "space_group": "P4/mmm", "property": "electric field gradients and quadrupole couplings", "method": {"name": "r²SCAN", "program": "dft", "known_error": "In our tests on 74 crystals, none a known magnet or with a U, 83 quadrupole couplings lay typically 10% from the measured ones, but small ones can be far off, and in four salts with nearly degenerate d orbitals Fe's Mössbauer splittings were mostly 1.6 to 3 times too large."}, "notes": ["The gradients are for atoms at rest. Vzz is the tensor's principal value of largest size. A coupling is the size of eQVzz/h, for the isotope's tabulated quadrupole moment Q (Stone, IAEA, INDC(NDS)-0833, 2021). A site's number counts its element's sites in the structure's order.", "The remaining notes are on the crystal's structure and ground state.", "r²SCAN can give a metal moments that are too large, or that the real one lacks, and can choose the wrong order."], "caution": "Some of these results are doubtful; see the notes after them.", "values": {"sites": {"Mg": {"Vzz_1e21_V_per_m2": 0.44, "asymmetry": 0.02, "isotope": "25Mg", "quadrupole_coupling_size_MHz": 2.13, "highest_NQR_line_MHz": 0.64}, "V": {"Vzz_1e21_V_per_m2": -2.16, "asymmetry": 0.97, "isotope": "51V", "quadrupole_coupling_size_MHz": 2.71, "highest_NQR_line_MHz": 0.522}, "Zn1": {"Vzz_1e21_V_per_m2": -1.98, "asymmetry": 0.31, "isotope": "67Zn", "quadrupole_coupling_size_MHz": 5.83, "highest_NQR_line_MHz": 1.72}, "Zn2": {"Vzz_1e21_V_per_m2": 3.79, "asymmetry": 0.69, "isotope": "67Zn", "quadrupole_coupling_size_MHz": 11.2, "highest_NQR_line_MHz": 3.11}, "Zn3": {"Vzz_1e21_V_per_m2": 2.95, "asymmetry": 0.1, "isotope": "67Zn", "quadrupole_coupling_size_MHz": 8.7, "highest_NQR_line_MHz": 2.6}}}, "structure": {"cell": {"a": 3.835, "c": 8.071}, "sites": [["Mg", "1a", 0, 0, 0], ["V", "1b", 0, 0, 0.5], ["Zn", "1c", 0.5, 0.5, 0], ["Zn", "1d", 0.5, 0.5, 0.5], ["Zn", "4i", 0, 0.5, 0.2574]], "relaxed_in": "r²SCAN", "starting_structure": "a calculated one from the Alexandria database"}, "ground_state": {"method": "r²SCAN", "program": "dft", "energy_above_hull_meV_per_atom": 68, "magnetic_order": "antiferromagnetic"}, "notes_on_the_results": {"notes": ["By Löwdin's projections, V's d orbitals hold 4.34 electrons, and dxy + dx²−y² − (dxz + dyz)/2 − dz² is −0.09, with z along the axis of Vzz. These counts move charge from anions to cations, so they compare only between sites with like neighbours, and to about 0.03 electron. A positive imbalance makes Vzz more positive, but uneven p orbitals, which aren't counted, often outweigh it.", "At Mg, Zn1, Zn2 and Zn3, a coarser mesh of k-points may change the gradient by up to a quarter, or by 0.04 × 10²¹ V/m² where it is small.", "The gradients are those of the magnetic state, whose order, uneven filling of the orbitals or slight distortion can give a site a gradient or an asymmetry that the structure's symmetry forbids. Where it makes a site's atoms differ, the largest is given. Vzz runs from +1.75 to +2.95 at Zn3. An NQR line leaves out the hyperfine field of that order, which would split it.", "Where the asymmetry is near 1, Vzz's sign and axis say little.", "The remaining notes are on the crystal's structure and ground state.", "In its magnetic order, a distortion strains the crystal by up to 2.6% and shifts atoms by up to 0.01 Å, which is averaged out in the structure that is given."]}, "run_times": {"this_property": ["r²SCAN single point with electric field gradients, 2 runs (16 atoms, spin-polarised): 30 s (400 k-points) and 40 s (780 k-points) on 16 vCPUs (AMD EPYC).", "r²SCAN single point (16 atoms, 400 k-points, spin-polarised): 43 s on 16 vCPUs (AMD EPYC).", "Together these used 30 vCPU-minutes."]}}